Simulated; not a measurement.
{"formula": "BiScOsO6", "space_group": "P-31c", "property": "Mössbauer parameters", "of": {"nucleus": "189Os"}, "method": {"name": "r²SCAN", "program": "dft", "known_error": "These runs use the DFT code's usual PAW data, as the ground state did."}, "notes": ["The parameters are for atoms at rest. Velocities are for the γ ray of 36.2 keV. The coupling is eQVzz, for the ground level's tabulated quadrupole moment Q of +860 mb (Stone, IAEA, INDC(NDS)-0833, 2021).", "The hyperfine field rests on the calculated magnetic order, leaves out its orbital and dipolar parts, which can be as large, and isn't given as a value. It has hardly been tested at this nucleus, and may be several times off.", "The isomer shift is against a source of ¹⁸⁹Ir, from the density at the nucleus by a straight line that is fitted to the measured shifts of 5 sites. So few sites, none of them in an alloy, make the known error itself unsure, and three of them are complex ions, which we calculated in salts of our own choice. We haven't compared this nucleus's calculated couplings with measured ones.", "Spin–orbit coupling is left out, which can move the gradients at and beside Bi and Os. In our tests it moved some heavy elements' by next to nothing, and Bi's in Bi₂Se₃ by over half.", "The gradients are those of the magnetic state, whose order, uneven filling of the orbitals or slight distortion can give a site a gradient or an asymmetry that the structure's symmetry forbids.", "The gradient at Os depends on how its open d shell is filled, which spin–orbit coupling, left out here, can change. In our tests on four salts of Fe with nearly degenerate d orbitals, the splittings were mostly 1.6 to 3 times too large.", "The remaining notes are on the crystal's structure and ground state.", "Without a U, r²SCAN can turn an insulating oxide or halide with moments into a metal.", "The magnetic orders were compared without spin–orbit coupling, which is strong on Os, and can change which is lowest.", "r²SCAN can give a metal moments that are too large, or that the real one lacks, and can choose the wrong order."], "caution": "Some of these results are doubtful; see the notes after them.", "structure": {"cell": {"a": 5.288, "c": 9.726}, "sites": [["Bi", "2b", 0, 0, 0], ["Sc", "2c", "1/3", "2/3", 0.25], ["Os", "2d", "2/3", "1/3", 0.25], ["O", "12i", 0.0235, 0.3743, 0.639]], "relaxed_in": "r²SCAN", "starting_structure": "a calculated one from the Alexandria database"}, "values": {"sites": {"Os": {"isomer_shift_mm_per_s": -0.75, "quadrupole_coupling_mm_per_s": -0.17, "Vzz_1e21_V_per_m2": -0.25, "asymmetry": 0, "Vzz_axis": "along c", "contact_hyperfine_field_T": null}}}, "ground_state": {"method": "r²SCAN", "program": "dft", "energy_above_hull_meV_per_atom": 46, "magnetic_order": "ferromagnetic"}, "notes_on_the_results": {"notes": ["At Os, a coarser mesh of k-points changes the quadrupole coupling by 0.01 mm/s.", "At Os the calculation gives a contact hyperfine field of −77.4 T, counted as positive along the crystal's net spin moment.", "By Löwdin's projections in the DFT code, Os's d orbitals hold 5.60 electrons, and dxy + dx²−y² − (dxz + dyz)/2 − dz² is −0.02, with z along the axis of Vzz. These counts move charge from anions to cations, so they compare only between sites with like neighbours, and to about 0.03 electron. A positive imbalance makes Vzz more positive, but uneven p orbitals, which aren't counted, often outweigh it.", "The remaining notes are on the crystal's structure and ground state.", "The Os ions lie on a symmetry axis and, by a rough count from the net moment, may have their d level partly filled. Uniform strains that split it led to no clearly lower state, but no run started from a Jahn–Teller distortion that alternates from ion to ion. So r²SCAN could have missed a gap that needs such a distortion, or an order of the orbitals or charges."]}, "run_times": {"this_property": ["r²SCAN single point with electric field gradients (18 atoms, 1,008 k-points, spin-polarised): 35 s on 16 vCPUs (Intel Xeon).", "r²SCAN single point with electric field gradients on a coarser k-mesh as a check (18 atoms, 500 k-points, spin-polarised): 1.7 min on 4 vCPUs (Intel Xeon).", "r²SCAN single point (18 atoms, 500 k-points, spin-polarised): 49 s on 16 vCPUs (Intel Xeon).", "Together these used 29 vCPU-minutes."]}}